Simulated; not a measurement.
{"formula": "Hg3BeSe4", "space_group": "I-42m", "property": "infrared spectrum", "method": {"name": "r²SCAN+rVV10, from the harmonic vibrations at Γ and the Born charges, with the response to a field in r²SCAN", "program": "dft", "known_error": "In our tests of r²SCAN on 200 measured infrared and Raman lines of 41 crystals, half of the frequencies were within 1.6% and nine in ten within 7%, soft ones worst, but no intensity was compared with a measurement."}, "notes": ["By symmetry, the optical modes are 2A1 + 2B1, seen in Raman spectra alone; 4B2 + 6E, seen in both Raman and infrared spectra; and A2, seen in neither.", "Only a few kinds of bond are examined in naming a mode's motion, so it may also stretch others.", "The lines are at their harmonic, transverse frequencies. Stability away from Γ wasn't calculated. Intensities are areas, averaged over directions and for a mole of the formula as it's written. A relative one has the largest as 100, and is null where symmetry forbids the line. Brackets give the direction of the field that is absorbed. Only the main shares of the kinetic energy are given.", "The values leave out spin–orbit coupling."], "caution": "Some of these results are doubtful; see the notes after them.", "values": {"infrared_active_lines": 10, "strongest_line_cm-1": null}, "structure": {"cell": {"a": 5.894, "c": 11.666}, "sites": [["Hg", "2a", 0, 0, 0], ["Hg", "4d", 0, 0.5, 0.25], ["Be", "2b", 0, 0, 0.5], ["Se", "8i", 0.2191, 0.2191, 0.3886]], "relaxed_in": "r²SCAN+rVV10", "starting_structure": "a calculated one from the Alexandria database"}, "ground_state": {"method": "r²SCAN+rVV10", "program": "dft", "energy_above_hull_meV_per_atom": 38, "magnetic_order": "none"}, "notes_on_the_results": {"notes": ["In r²SCAN+rVV10 the least direct gap is only 0.30 eV, just under our limit of 0.3 eV, below which the response to a field may not be converged. So the spectrum's numbers are only as calculated, and none but the number of lines counts as a value.", "The Born charges, as means over directions and each element's atoms, are 2.89 for Hg, 1.68 for Be and −2.59 for Se.", "The lowest frequency is too near zero to tell whether the crystal would distort, since for such a vibration a real one under 20 cm⁻¹ can't be told from an imaginary one.", "The highest longitudinal wave lies at 464 cm⁻¹.", "The remaining notes are on the crystal's structure and ground state.", "In r²SCAN+rVV10, a gap as narrow as this crystal's is often half the real one, or less."]}, "run_times": {"this_property": ["r²SCAN+rVV10 finite-difference Γ-point phonons with their ground state (8 atoms, 200 k-points): 96 s on 16 vCPUs (AMD EPYC).", "r²SCAN DFPT permittivity and Born charges with their ground state (8 atoms, 200 k-points, further k-points of its own for the field's response): 38 s on 16 vCPUs (AMD EPYC).", "Together these used 36 vCPU-minutes."]}}